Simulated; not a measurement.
{"formula": "Mn2Ni3P", "space_group": "R-3m", "property": "magnetic ground state among collinear orders", "method": {"name": "r²SCAN", "program": "dft", "known_error": "On metals of V to Ni other than oxides and halides in our tests, it told rightly whether a magnet has a net moment or is an antiferromagnet in 82 of 96, made strong magnets' net moments 14% too large on average, and gave moments to 13 of 22 that have no magnetic order. Its competing phases and elements may have used any of our builds. Put on one zero, their energies agreed within 0.13 meV per atom in nine of ten, but about one magnetic run in fifty ended in another state."}, "notes": ["The moments are spins alone, and a site's is that within a sphere whose radius is about 0.4 of its atom's shortest bond.", "Plain r²SCAN's moments in the antiferromagnetic metals that we tested were about right where the measured ones are large, but 1 to 2 μB too high where those are about 2 μB or less. Plain r²SCAN also gives moments, small or large, to many metals that have no magnetic order.", "r²SCAN's large moments on Mn made several metals' volumes over 5% too large in our tests."], "caution": "Some of these results are doubtful; see the notes after them.", "values": {"magnetic_order": "antiferromagnetic", "kind_of_order_is_decided_in_this_method": true, "net_moment_μB_per_formula_unit": 0.0, "site_moments_μB": {"Mn": [3.87, -3.87]}, "list_of_orders": [{"order": "the ground state's order (spins opposed in all of the Mn–Mn pairs at 2.67 Å and all at 2.92 Å)", "energy_meV_per_magnetic_atom": -16.6}, {"order": "parallel spins", "energy_meV_per_magnetic_atom": 0}, {"order": "spins opposed in all of the Mn–Mn pairs at 2.67 Å and 2/3 at 2.92 Å", "energy_meV_per_magnetic_atom": 40}, {"order": "spins opposed in none of the Mn–Mn pairs at 2.67 Å and 2/3 at 2.92 Å", "energy_meV_per_magnetic_atom": 62}]}, "structure": {"cell": {"a": 4.787, "c": 10.656}, "sites": [["Mn", "6c", 0, 0, 0.3759], ["Ni", "9d", 0.5, 0, 0.5], ["P", "3a", 0, 0, 0]], "relaxed_in": "r²SCAN", "starting_structure": "a calculated one from the Alexandria database"}, "ground_state": {"method": "r²SCAN", "program": "dft", "energy_above_hull_meV_per_atom": 2}, "notes_on_the_results": {"notes": ["By their coarse meshes of k-points, the list's energies can be several meV off.", "Spins are opposed in all of the Mn–Mn pairs at 2.64 Å and in all at 2.91 Å. The spins form alternating (012) layers, 1.6 Å apart.", "This is the lowest state found from nine collinear starts. The list's distances and energies, per Mn, are from rougher runs with fewer k-points, on the structure relaxed from parallel spins. With the two compared states relaxed and with the full k-points, this state lies 18.0 meV per Mn below parallel spins. The list leaves out further states, from +63 up."]}}